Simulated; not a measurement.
{"formula": "Ca2Cu2SbP", "space_group": "P-6m2", "property": "Bader charges", "method": {"name": "r²SCAN, with Bader's analysis of the density", "program": "our DFT code", "known_error": "In our tests on over 100 crystals, our DFT code's and VASP's mean charges of an element differed by 0.01 e in the median, and by about 0.3 e at most, in perchlorates, where our DFT code's match a calculation with all the electrons."}, "notes": ["Sites are numbered by element in the order of the structure's list, and are given only where an element's atoms differ by 0.05 e or more.", "A Bader charge is not an oxidation state: in a salt it's usually smaller, and in an alloy it also counts how the atoms share the space.", "Our own script averages the atoms' charges, and gives any maximum of the density on a bond between two like atoms of a non-metal or metalloid to those atoms.", "Electrons between the atoms, as in an electride, count as an atom's unless the density has a maximum there.", "The values leave out spin–orbit coupling."], "caution": "The crystal's structure or ground state is in some doubt; see the notes after the results.", "values": {"mean_charges_e": {"Ca": 1.44, "Cu": -0.2, "Sb": -1.06, "P": -1.42}, "charges_of_unlike_sites_e": {"Cu1": -0.06, "Cu2": -0.33}, "mean_basin_volumes_Å3": {"Ca": 13.9, "Cu": 17.9, "Sb": 33.4, "P": 28.8}}, "structure": {"cell": {"a": 4.243, "c": 8.061}, "sites": [["Ca", "2g", 0, 0, 0.2357], ["Cu", "1c", "1/3", "2/3", 0], ["Cu", "1f", "2/3", "1/3", 0.5], ["Sb", "1d", "1/3", "2/3", 0.5], ["P", "1e", "2/3", "1/3", 0]], "relaxed_in": "r²SCAN", "starting_structure": "a calculated one from the Open Quantum Materials Database"}, "ground_state": {"method": "r²SCAN", "program": "our DFT code", "energy_above_hull_meV_per_atom": 64, "magnetic_order": "none"}, "notes_on_the_results": {"notes": ["The remaining notes are on the crystal's structure and ground state.", "The ground state's bands, in r²SCAN, touch or overlap only slightly, and that functional can close a real gap."]}, "run_times": {"this_property": ["Our DFT code, r²SCAN single point with Bader charges (6 atoms, 864 k-points): 26 s on 4 vCPUs (AMD EPYC)."]}}